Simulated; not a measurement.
{"formula": "CaMnSb2", "space_group": "P4/nmm", "property": "surface energy and work function", "of": {"face": "(1 0 0)", "termination": "CaMnSb2, with CaMnSb2 at 2.16 Å beneath it as cut"}, "method": {"name": "r²SCAN+rVV10 on a slab", "program": "dft", "known_error": "In our r²SCAN tests on four faces of Fe and Ni, work functions were 0.25 to 1.0 eV too low, and Fe's mean surface energy matched measurement; other magnets' are untested."}, "notes": ["The slab was started in the crystal's magnetic order, and no other was tried at the face.", "The surface stress is rough: in our test on one face of a metal, it went from 0.8 to 1.9 N/m with the mesh and the thickness.", "The moments are sizes, for each element's outermost atoms, however deep those lie. Each is within a sphere whose radius is about 0.4 of its atom's shortest bond, so a change in that bond at the face changes the value by that alone.", "The slab is bare and stoichiometric. A learned potential (PET-OMat) chose its cut and starting positions, from which r²SCAN+rVV10 relaxed it. A reconstruction may have been missed, and no other thickness was tried.", "The values leave out spin–orbit coupling.", "The remaining notes are on the crystal's structure and ground state.", "r²SCAN+rVV10 can give a metal moments that are too large, or that the real one lacks, and can choose the wrong order."], "caution": "Some of these results are doubtful; see the notes after them.", "structure": {"origin_choice": 2, "cell": {"a": 4.317, "c": 10.989}, "sites": [["Ca", "2c", 0.25, 0.25, 0.2741], ["Mn", "2a", 0.75, 0.25, 0], ["Sb", "2b", 0.75, 0.25, 0.5], ["Sb", "2c", 0.25, 0.25, 0.8457]], "relaxed_in": "r²SCAN+rVV10", "starting_structure": "a calculated one from the Materials Project", "slab": {"atoms": 24, "thickness_A": 13.0, "surface_cell": {"a": 4.32, "b": 10.99, "gamma": 90.0}}}, "values": {"surface_energy_J_per_m2": 0.89, "work_function_eV": null, "tensile_surface_stress_averaged_over_directions_N_per_m": 0.2, "outer_atoms_move_out_from_slab_middle_A": {"Ca": -0.24, "Mn": -0.32, "Sb": 0.1}, "moment_within_spheres_of_topmost_atoms_μB": {"Mn": 4.09}, "their_moment_within_spheres_in_the_crystal_μB": {"Mn": 4.08}}, "ground_state": {"method": "r²SCAN+rVV10", "program": "dft", "energy_above_hull_meV_per_atom": 0, "magnetic_order": "antiferromagnetic"}, "notes_on_the_results": {"notes": ["The crystal has next to no gap, but the slab has one of 0.27 eV, and its Fermi level is taken at the middle of that. So its levels are unreliable, and aren't given as values.", "The cut breaks 12.6 Ca–Sb (3.29 to 3.32 Å), 4.2 Ca–Mn (3.71 Å), 4.2 Mn–Mn (3.05 Å), 4.2 Mn–Sb (2.74 Å) and 4.2 Sb–Sb (3.05 Å) bonds per nm², for the two new faces together."]}, "run_times": {"this_property": ["The learned potential PET-OMat, first guess at the structure, which DFT may not use (8 atoms): 11 s on 4 vCPUs (AMD EPYC).", "The learned potential PET-OMat, screening and relaxations of candidate slabs, 4 runs (at most 96 atoms): from 22 s (1 face) to 3.9 min (12 faces) on 16 vCPUs, summing to 6.3 min.", "r²SCAN+rVV10 relaxation in a fixed cell, 4 runs (spin-polarised, cell with vacuum): from 30 s (8 atoms, 81 k-points, 4 steps) to 4.0 min (24 atoms, 36 k-points, 9 steps) on 16 vCPUs (AMD EPYC), summing to 9.3 min.", "r²SCAN+rVV10 single point, 8 runs (spin-polarised): from 23 s (8 atoms, 169 k-points, cell with vacuum) to 2.0 min (24 atoms, 65 k-points, cell with vacuum) on 16 vCPUs (AMD EPYC), summing to 10 min.", "r²SCAN+rVV10 single point with band energies, 2 runs (24 atoms, 65 k-points, bands at 21 k-points, spin-polarised, cell with vacuum): 2.9 to 3.1 min each on 16 vCPUs (AMD EPYC).", "Together these used 8.6 vCPU-hours.", "These runs were for 4 cuts of its faces together."]}}